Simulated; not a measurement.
{"series": "A film of polar (Pca2₁) Hf₀.₅Zr₀.₅O₂ (111), 6 cation planes thick, at the polar bulk's lattice, between two like electrodes, with 1/2 O removed for each outermost cation at the top face", "what_changes": "both electrodes", "about": "These values are gathered from the members' own records, and the series may have further members that aren't given here. A pair of members is compared in the methods that have both. The methods disagree on it if two put it in opposite orders, each by more than any stated margin, and it's otherwise too close to tell if one is within that margin. Signs are counted likewise. A percentage is null where the mean size is within the margin. Agreement between methods doesn't show that they're right.", "quantities": [{"quantity": "the electron barrier at the top electrode, with the polarisation pointing towards it, with HSE06's band edges, in eV", "methods_and_checks": ["Each is a shorted, periodic stack at 0 K, relaxed in r²SCAN+rVV10 in VASP from one domain, with interfaces that the learned potential PET-MAD proposed. The other methods are single points on that structure. The electrodes are strained onto the film, by amounts and in cells that can differ between members. An alloy is one ordered arrangement. A stack with an electrode of pure Fe, Co or Ni has collinear spin, and any other has no spin, even if it's magnetic. A barrier is the distance from the Fermi level to the film's band edge, extrapolated to its outermost cations along the straight line of the electrostatic potential at its middle's atoms, whose slope is the field. In a polar (001) fluorite that line is fitted with a tail from each face, which falls to 31% a plane, so its field is the one that the middle would have without the faces' distortions. The values with HSE06's edges are r²SCAN+rVV10's, moved by HSE06's shift of the edge in the film's bulk, so for one bulk their changes are r²SCAN+rVV10's own. These ideal interfaces miss our marks against measured ones, which are rough, oxidised and full of defects. Our 52 barriers with HSE06's edges are a mean of 0.6 eV (28%) off, counting three that we couldn't calculate as wholly wrong, and their changes between electrodes 0.47 eV (94%), with 71% of signs right. In GaN the Fermi level always came out too near the valence band, by up to 1.2 eV. In our own tests, HSE06 in the whole stack differed from its edges alone by a mean of 0.15 eV, and by up to 0.7 (25%). An electrode twice as thick moved two stacks' barriers by up to 0.07 eV (3%), and Quantum ESPRESSO matched VASP's PBEsol barriers to a mean of 0.01 eV (under 1%). Faces of nearly the same energy can have very different barriers, and the search can miss a lower one. Between HfO₂, Hf₀.₅Zr₀.₅O₂ and ZrO₂ on one electrode, beyond the usual shift between those films, 30% of the barriers differed by over 0.25 eV (14% of their mean), and the worst by 2.5 eV, which can reverse the change on switching. So such a difference may come from the face that was found, and not from the film or electrode."], "members": [{"member": "Ir(111)", "note": "Its cell has 45 Å², with an electrode strained by up to 2%.", "HSE06's edges on r²SCAN+rVV10's line-up": 2.39}, {"member": "Pt(111)", "note": "Its cell has 45 Å², with an electrode strained by up to 3%. It has doubts on a distorted electrode.", "HSE06's edges on r²SCAN+rVV10's line-up": 2.59}, {"member": "Rh(111)", "note": "Its cell has 45 Å², with an electrode strained by up to 3%.", "HSE06's edges on r²SCAN+rVV10's line-up": 2.29}, {"member": "Ru(0001)", "note": "Its cell has 45 Å², with an electrode strained by up to 3%.", "HSE06's edges on r²SCAN+rVV10's line-up": 2.0}]}, {"quantity": "the electron barrier at the top electrode, with the polarisation pointing towards it, in eV", "methods_and_checks": ["Each is a shorted, periodic stack at 0 K, relaxed in r²SCAN+rVV10 in VASP from one domain, with interfaces that the learned potential PET-MAD proposed. The other methods are single points on that structure. The electrodes are strained onto the film, by amounts and in cells that can differ between members. An alloy is one ordered arrangement. A stack with an electrode of pure Fe, Co or Ni has collinear spin, and any other has no spin, even if it's magnetic. A barrier is the distance from the Fermi level to the film's band edge, extrapolated to its outermost cations along the straight line of the electrostatic potential at its middle's atoms, whose slope is the field. In a polar (001) fluorite that line is fitted with a tail from each face, which falls to 31% a plane, so its field is the one that the middle would have without the faces' distortions. These ideal interfaces miss our marks against measured ones, which are rough, oxidised and full of defects. Our 52 barriers with HSE06's edges are a mean of 0.6 eV (28%) off, counting three that we couldn't calculate as wholly wrong, and their changes between electrodes 0.47 eV (94%), with 71% of signs right. In GaN the Fermi level always came out too near the valence band, by up to 1.2 eV. In our own tests, HSE06 in the whole stack differed from its edges alone by a mean of 0.15 eV, and by up to 0.7 (25%). An electrode twice as thick moved two stacks' barriers by up to 0.07 eV (3%), and Quantum ESPRESSO matched VASP's PBEsol barriers to a mean of 0.01 eV (under 1%). Faces of nearly the same energy can have very different barriers, and the search can miss a lower one. Between HfO₂, Hf₀.₅Zr₀.₅O₂ and ZrO₂ on one electrode, beyond the usual shift between those films, 30% of the barriers differed by over 0.25 eV (14% of their mean), and the worst by 2.5 eV, which can reverse the change on switching. So such a difference may come from the face that was found, and not from the film or electrode."], "members": [{"member": "Ir(111)", "note": "Its cell has 45 Å², with an electrode strained by up to 2%.", "r²SCAN+rVV10": 1.97, "PBEsol": 1.69, "LDA": 1.63, "RPBE": 1.76, "TASK": 2.35}, {"member": "Pt(111)", "note": "Its cell has 45 Å², with an electrode strained by up to 3%. It has doubts on a distorted electrode.", "r²SCAN+rVV10": 2.17, "PBEsol": 1.89, "LDA": 1.83, "RPBE": 1.96, "TASK": 2.56}, {"member": "Rh(111)", "note": "Its cell has 45 Å², with an electrode strained by up to 3%.", "r²SCAN+rVV10": 1.87, "PBEsol": 1.62, "LDA": 1.56, "RPBE": 1.69, "TASK": 2.24}, {"member": "Ru(0001)", "note": "Its cell has 45 Å², with an electrode strained by up to 3%.", "r²SCAN+rVV10": 1.58, "PBEsol": 1.35, "LDA": 1.29, "RPBE": 1.41, "TASK": 1.92}], "agreement": {"margin": 0.05, "all methods": {"on_each_member's_sign": {"agree": 4, "disagree": 0}, "on_each_pair's_order": {"agree": 6, "disagree": 0}}, "PBEsol against r²SCAN+rVV10": {"on_each_member's_sign": {"agree": 4, "disagree": 0}, "on_each_pair's_order": {"agree": 6, "disagree": 0}, "mean_difference": -0.26, "mean_absolute_difference_as_percent_of_the_mean_size": 13.7, "mean_absolute_difference_in_changes_between_members_as_percent_of_their_mean_size": 9.6}, "LDA against r²SCAN+rVV10": {"on_each_member's_sign": {"agree": 4, "disagree": 0}, "on_each_pair's_order": {"agree": 6, "disagree": 0}, "mean_difference": -0.32, "mean_absolute_difference_as_percent_of_the_mean_size": 16.9, "mean_absolute_difference_in_changes_between_members_as_percent_of_their_mean_size": 9.6}, "RPBE against r²SCAN+rVV10": {"on_each_member's_sign": {"agree": 4, "disagree": 0}, "on_each_pair's_order": {"agree": 6, "disagree": 0}, "mean_difference": -0.193, "mean_absolute_difference_as_percent_of_the_mean_size": 10.1, "mean_absolute_difference_in_changes_between_members_as_percent_of_their_mean_size": 8.0}, "TASK against r²SCAN+rVV10": {"on_each_member's_sign": {"agree": 4, "disagree": 0}, "on_each_pair's_order": {"agree": 6, "disagree": 0}, "mean_difference": 0.37, "mean_absolute_difference_as_percent_of_the_mean_size": 19.5, "mean_absolute_difference_in_changes_between_members_as_percent_of_their_mean_size": 8.6}}}, {"quantity": "the electron barrier at the top electrode, with the polarisation pointing away from it, with HSE06's band edges, in eV", "methods_and_checks": ["Each is a shorted, periodic stack at 0 K, relaxed in r²SCAN+rVV10 in VASP from one domain, with interfaces that the learned potential PET-MAD proposed. The other methods are single points on that structure. The electrodes are strained onto the film, by amounts and in cells that can differ between members. An alloy is one ordered arrangement. A stack with an electrode of pure Fe, Co or Ni has collinear spin, and any other has no spin, even if it's magnetic. A barrier is the distance from the Fermi level to the film's band edge, extrapolated to its outermost cations along the straight line of the electrostatic potential at its middle's atoms, whose slope is the field. In a polar (001) fluorite that line is fitted with a tail from each face, which falls to 31% a plane, so its field is the one that the middle would have without the faces' distortions. The values with HSE06's edges are r²SCAN+rVV10's, moved by HSE06's shift of the edge in the film's bulk, so for one bulk their changes are r²SCAN+rVV10's own. These ideal interfaces miss our marks against measured ones, which are rough, oxidised and full of defects. Our 52 barriers with HSE06's edges are a mean of 0.6 eV (28%) off, counting three that we couldn't calculate as wholly wrong, and their changes between electrodes 0.47 eV (94%), with 71% of signs right. In GaN the Fermi level always came out too near the valence band, by up to 1.2 eV. In our own tests, HSE06 in the whole stack differed from its edges alone by a mean of 0.15 eV, and by up to 0.7 (25%). An electrode twice as thick moved two stacks' barriers by up to 0.07 eV (3%), and Quantum ESPRESSO matched VASP's PBEsol barriers to a mean of 0.01 eV (under 1%). Faces of nearly the same energy can have very different barriers, and the search can miss a lower one. Between HfO₂, Hf₀.₅Zr₀.₅O₂ and ZrO₂ on one electrode, beyond the usual shift between those films, 30% of the barriers differed by over 0.25 eV (14% of their mean), and the worst by 2.5 eV, which can reverse the change on switching. So such a difference may come from the face that was found, and not from the film or electrode."], "members": [{"member": "Ir(111)", "note": "Its cell has 45 Å², with an electrode strained by up to 2%.", "HSE06's edges on r²SCAN+rVV10's line-up": 2.41}, {"member": "Pt(111)", "note": "Its cell has 45 Å², with an electrode strained by up to 3%. It has doubts on a distorted electrode.", "HSE06's edges on r²SCAN+rVV10's line-up": 2.53}, {"member": "Rh(111)", "note": "Its cell has 45 Å², with an electrode strained by up to 3%.", "HSE06's edges on r²SCAN+rVV10's line-up": 2.21}, {"member": "Ru(0001)", "note": "Its cell has 45 Å², with an electrode strained by up to 3%.", "HSE06's edges on r²SCAN+rVV10's line-up": 2.04}]}, {"quantity": "the electron barrier at the top electrode, with the polarisation pointing away from it, in eV", "methods_and_checks": ["Each is a shorted, periodic stack at 0 K, relaxed in r²SCAN+rVV10 in VASP from one domain, with interfaces that the learned potential PET-MAD proposed. The other methods are single points on that structure. The electrodes are strained onto the film, by amounts and in cells that can differ between members. An alloy is one ordered arrangement. A stack with an electrode of pure Fe, Co or Ni has collinear spin, and any other has no spin, even if it's magnetic. A barrier is the distance from the Fermi level to the film's band edge, extrapolated to its outermost cations along the straight line of the electrostatic potential at its middle's atoms, whose slope is the field. In a polar (001) fluorite that line is fitted with a tail from each face, which falls to 31% a plane, so its field is the one that the middle would have without the faces' distortions. These ideal interfaces miss our marks against measured ones, which are rough, oxidised and full of defects. Our 52 barriers with HSE06's edges are a mean of 0.6 eV (28%) off, counting three that we couldn't calculate as wholly wrong, and their changes between electrodes 0.47 eV (94%), with 71% of signs right. In GaN the Fermi level always came out too near the valence band, by up to 1.2 eV. In our own tests, HSE06 in the whole stack differed from its edges alone by a mean of 0.15 eV, and by up to 0.7 (25%). An electrode twice as thick moved two stacks' barriers by up to 0.07 eV (3%), and Quantum ESPRESSO matched VASP's PBEsol barriers to a mean of 0.01 eV (under 1%). Faces of nearly the same energy can have very different barriers, and the search can miss a lower one. Between HfO₂, Hf₀.₅Zr₀.₅O₂ and ZrO₂ on one electrode, beyond the usual shift between those films, 30% of the barriers differed by over 0.25 eV (14% of their mean), and the worst by 2.5 eV, which can reverse the change on switching. So such a difference may come from the face that was found, and not from the film or electrode."], "members": [{"member": "Ir(111)", "note": "Its cell has 45 Å², with an electrode strained by up to 2%.", "r²SCAN+rVV10": 1.99, "PBEsol": 1.7, "LDA": 1.64, "RPBE": 1.77, "TASK": 2.37}, {"member": "Pt(111)", "note": "Its cell has 45 Å², with an electrode strained by up to 3%. It has doubts on a distorted electrode.", "r²SCAN+rVV10": 2.11, "PBEsol": 1.83, "LDA": 1.77, "RPBE": 1.89, "TASK": 2.5}, {"member": "Rh(111)", "note": "Its cell has 45 Å², with an electrode strained by up to 3%.", "r²SCAN+rVV10": 1.79, "PBEsol": 1.53, "LDA": 1.48, "RPBE": 1.6, "TASK": 2.15}, {"member": "Ru(0001)", "note": "Its cell has 45 Å², with an electrode strained by up to 3%.", "r²SCAN+rVV10": 1.61, "PBEsol": 1.36, "LDA": 1.3, "RPBE": 1.42, "TASK": 1.95}], "agreement": {"margin": 0.05, "all methods": {"on_each_member's_sign": {"agree": 4, "disagree": 0}, "on_each_pair's_order": {"agree": 6, "disagree": 0}}, "PBEsol against r²SCAN+rVV10": {"on_each_member's_sign": {"agree": 4, "disagree": 0}, "on_each_pair's_order": {"agree": 6, "disagree": 0}, "mean_difference": -0.27, "mean_absolute_difference_as_percent_of_the_mean_size": 14.4, "mean_absolute_difference_in_changes_between_members_as_percent_of_their_mean_size": 8.2}, "LDA against r²SCAN+rVV10": {"on_each_member's_sign": {"agree": 4, "disagree": 0}, "on_each_pair's_order": {"agree": 6, "disagree": 0}, "mean_difference": -0.328, "mean_absolute_difference_as_percent_of_the_mean_size": 17.5, "mean_absolute_difference_in_changes_between_members_as_percent_of_their_mean_size": 8.8}, "RPBE against r²SCAN+rVV10": {"on_each_member's_sign": {"agree": 4, "disagree": 0}, "on_each_pair's_order": {"agree": 6, "disagree": 0}, "mean_difference": -0.205, "mean_absolute_difference_as_percent_of_the_mean_size": 10.9, "mean_absolute_difference_in_changes_between_members_as_percent_of_their_mean_size": 7.1}, "TASK against r²SCAN+rVV10": {"on_each_member's_sign": {"agree": 4, "disagree": 0}, "on_each_pair's_order": {"agree": 6, "disagree": 0}, "mean_difference": 0.367, "mean_absolute_difference_as_percent_of_the_mean_size": 19.6, "mean_absolute_difference_in_changes_between_members_as_percent_of_their_mean_size": 10.0}}}, {"quantity": "the upward polarisation in the film's middle, as a share of the bulk's at the same strain, after relaxing from the upward state", "methods_and_checks": ["Each is a shorted, periodic stack at 0 K, relaxed in r²SCAN+rVV10 in VASP from one domain, with interfaces that the learned potential PET-MAD proposed. The other methods are single points on that structure. The electrodes are strained onto the film, by amounts and in cells that can differ between members. An alloy is one ordered arrangement. A stack with an electrode of pure Fe, Co or Ni has collinear spin, and any other has no spin, even if it's magnetic. The barriers' changes on switching also miss our mark. Eight are a mean of 0.7 eV (130%) from measured ones, which is worse than guessing no change. SrRuO₃'s screening length on BaTiO₃ is 2.1 and 3.4 times two measured ones. An electrode twice as thick moved two stacks' changes by 0.05 eV (14 and 10%). Faces of nearly the same energy can have very different barriers, and the search can miss a lower one. Between HfO₂, Hf₀.₅Zr₀.₅O₂ and ZrO₂ on one electrode, beyond the usual shift between those films, 30% of the barriers differed by over 0.25 eV (14% of their mean), and the worst by 2.5 eV, which can reverse the change on switching. So such a difference may come from the face that was found, and not from the film or electrode."], "members": [{"member": "Ir(111)", "note": "Its cell has 45 Å², with an electrode strained by up to 2%.", "r²SCAN+rVV10": 0.98}, {"member": "Pt(111)", "note": "Its cell has 45 Å², with an electrode strained by up to 3%. It has doubts on a distorted electrode.", "r²SCAN+rVV10": 0.93}, {"member": "Rh(111)", "note": "Its cell has 45 Å², with an electrode strained by up to 3%.", "r²SCAN+rVV10": 0.96}, {"member": "Ru(0001)", "note": "Its cell has 45 Å², with an electrode strained by up to 3%.", "r²SCAN+rVV10": 0.92}]}, {"quantity": "the downward polarisation in the film's middle, as a share of the bulk's at the same strain, after relaxing from the downward state", "methods_and_checks": ["Each is a shorted, periodic stack at 0 K, relaxed in r²SCAN+rVV10 in VASP from one domain, with interfaces that the learned potential PET-MAD proposed. The other methods are single points on that structure. The electrodes are strained onto the film, by amounts and in cells that can differ between members. An alloy is one ordered arrangement. A stack with an electrode of pure Fe, Co or Ni has collinear spin, and any other has no spin, even if it's magnetic. The barriers' changes on switching also miss our mark. Eight are a mean of 0.7 eV (130%) from measured ones, which is worse than guessing no change. SrRuO₃'s screening length on BaTiO₃ is 2.1 and 3.4 times two measured ones. An electrode twice as thick moved two stacks' changes by 0.05 eV (14 and 10%). Faces of nearly the same energy can have very different barriers, and the search can miss a lower one. Between HfO₂, Hf₀.₅Zr₀.₅O₂ and ZrO₂ on one electrode, beyond the usual shift between those films, 30% of the barriers differed by over 0.25 eV (14% of their mean), and the worst by 2.5 eV, which can reverse the change on switching. So such a difference may come from the face that was found, and not from the film or electrode."], "members": [{"member": "Ir(111)", "note": "Its cell has 45 Å², with an electrode strained by up to 2%.", "r²SCAN+rVV10": 1.08}, {"member": "Pt(111)", "note": "Its cell has 45 Å², with an electrode strained by up to 3%. It has doubts on a distorted electrode.", "r²SCAN+rVV10": 1.04}, {"member": "Rh(111)", "note": "Its cell has 45 Å², with an electrode strained by up to 3%.", "r²SCAN+rVV10": 1.11}, {"member": "Ru(0001)", "note": "Its cell has 45 Å², with an electrode strained by up to 3%.", "r²SCAN+rVV10": 1.14}]}, {"quantity": "the top electrode's electron barrier with the polarisation pointing away from it, less that with it pointing towards it, in eV", "methods_and_checks": ["Each is a shorted, periodic stack at 0 K, relaxed in r²SCAN+rVV10 in VASP from one domain, with interfaces that the learned potential PET-MAD proposed. The other methods are single points on that structure. The electrodes are strained onto the film, by amounts and in cells that can differ between members. An alloy is one ordered arrangement. A stack with an electrode of pure Fe, Co or Ni has collinear spin, and any other has no spin, even if it's magnetic. A barrier is the distance from the Fermi level to the film's band edge, extrapolated to its outermost cations along the straight line of the electrostatic potential at its middle's atoms, whose slope is the field. In a polar (001) fluorite that line is fitted with a tail from each face, which falls to 31% a plane, so its field is the one that the middle would have without the faces' distortions. A cubic electrode on a perovskite starts from one registry in both polarities, and otherwise each polarity has its own lowest interfaces. A change in their bonding can outweigh the imperfect screening, and reverse the sign. The barriers' changes on switching also miss our mark. Eight are a mean of 0.7 eV (130%) from measured ones, which is worse than guessing no change. SrRuO₃'s screening length on BaTiO₃ is 2.1 and 3.4 times two measured ones. An electrode twice as thick moved two stacks' changes by 0.05 eV (14 and 10%). Faces of nearly the same energy can have very different barriers, and the search can miss a lower one. Between HfO₂, Hf₀.₅Zr₀.₅O₂ and ZrO₂ on one electrode, beyond the usual shift between those films, 30% of the barriers differed by over 0.25 eV (14% of their mean), and the worst by 2.5 eV, which can reverse the change on switching. So such a difference may come from the face that was found, and not from the film or electrode."], "members": [{"member": "Ir(111)", "note": "Its cell has 45 Å², with an electrode strained by up to 2%.", "r²SCAN+rVV10": 0.03, "PBEsol": 0.01, "LDA": 0.01, "RPBE": 0.0, "TASK": 0.02}, {"member": "Pt(111)", "note": "Its cell has 45 Å², with an electrode strained by up to 3%. It has doubts on a distorted electrode.", "r²SCAN+rVV10": -0.06, "PBEsol": -0.06, "LDA": -0.06, "RPBE": -0.07, "TASK": -0.05}, {"member": "Rh(111)", "note": "Its cell has 45 Å², with an electrode strained by up to 3%.", "r²SCAN+rVV10": -0.08, "PBEsol": -0.09, "LDA": -0.08, "RPBE": -0.09, "TASK": -0.09}, {"member": "Ru(0001)", "note": "Its cell has 45 Å², with an electrode strained by up to 3%.", "r²SCAN+rVV10": 0.03, "PBEsol": 0.01, "LDA": 0.01, "RPBE": 0.01, "TASK": 0.03}], "agreement": {"margin": 0.05, "all methods": {"on_each_member's_sign": {"agree": 1, "disagree": 0, "too_close_to_tell": 3}, "on_each_pair's_order": {"agree": 4, "disagree": 0, "too_close_to_tell": 2}}, "PBEsol against r²SCAN+rVV10": {"on_each_member's_sign": {"agree": 2, "disagree": 0, "too_close_to_tell": 2}, "on_each_pair's_order": {"agree": 4, "disagree": 0, "too_close_to_tell": 2}, "mean_difference": -0.0125, "mean_absolute_difference_as_percent_of_the_mean_size": null, "mean_absolute_difference_in_changes_between_members_as_percent_of_their_mean_size": 16.7}, "LDA against r²SCAN+rVV10": {"on_each_member's_sign": {"agree": 2, "disagree": 0, "too_close_to_tell": 2}, "on_each_pair's_order": {"agree": 4, "disagree": 0, "too_close_to_tell": 2}, "mean_difference": -0.01, "mean_absolute_difference_as_percent_of_the_mean_size": null, "mean_absolute_difference_in_changes_between_members_as_percent_of_their_mean_size": 19.0}, "RPBE against r²SCAN+rVV10": {"on_each_member's_sign": {"agree": 2, "disagree": 0, "too_close_to_tell": 2}, "on_each_pair's_order": {"agree": 4, "disagree": 0, "too_close_to_tell": 2}, "mean_difference": -0.0175, "mean_absolute_difference_as_percent_of_the_mean_size": null, "mean_absolute_difference_in_changes_between_members_as_percent_of_their_mean_size": 16.7}, "TASK against r²SCAN+rVV10": {"on_each_member's_sign": {"agree": 1, "disagree": 0, "too_close_to_tell": 3}, "on_each_pair's_order": {"agree": 4, "disagree": 0, "too_close_to_tell": 2}, "mean_difference": -0.0025, "mean_absolute_difference_as_percent_of_the_mean_size": null, "mean_absolute_difference_in_changes_between_members_as_percent_of_their_mean_size": 16.7}}}, {"quantity": "the top electrode's effective screening length, in Å", "methods_and_checks": ["Each is a shorted, periodic stack at 0 K, relaxed in r²SCAN+rVV10 in VASP from one domain, with interfaces that the learned potential PET-MAD proposed. The other methods are single points on that structure. The electrodes are strained onto the film, by amounts and in cells that can differ between members. An alloy is one ordered arrangement. A stack with an electrode of pure Fe, Co or Ni has collinear spin, and any other has no spin, even if it's magnetic. A barrier is the distance from the Fermi level to the film's band edge, extrapolated to its outermost cations along the straight line of the electrostatic potential at its middle's atoms, whose slope is the field. In a polar (001) fluorite that line is fitted with a tail from each face, which falls to 31% a plane, so its field is the one that the middle would have without the faces' distortions. The effective screening length is ε₀ times the barrier's change on switching, over the displacement field's. A cubic electrode on a perovskite starts from one registry in both polarities, and otherwise each polarity has its own lowest interfaces. A change in their bonding can outweigh the imperfect screening, and reverse the sign. The barriers' changes on switching also miss our mark. Eight are a mean of 0.7 eV (130%) from measured ones, which is worse than guessing no change. SrRuO₃'s screening length on BaTiO₃ is 2.1 and 3.4 times two measured ones. An electrode twice as thick moved two stacks' changes by 0.05 eV (14 and 10%). Faces of nearly the same energy can have very different barriers, and the search can miss a lower one. Between HfO₂, Hf₀.₅Zr₀.₅O₂ and ZrO₂ on one electrode, beyond the usual shift between those films, 30% of the barriers differed by over 0.25 eV (14% of their mean), and the worst by 2.5 eV, which can reverse the change on switching. So such a difference may come from the face that was found, and not from the film or electrode."], "members": [{"member": "Ir(111)", "note": "Its cell has 45 Å², with an electrode strained by up to 2%.", "r²SCAN+rVV10": 0.003}, {"member": "Pt(111)", "note": "Its cell has 45 Å², with an electrode strained by up to 3%. It has doubts on a distorted electrode.", "r²SCAN+rVV10": -0.008}, {"member": "Rh(111)", "note": "Its cell has 45 Å², with an electrode strained by up to 3%.", "r²SCAN+rVV10": -0.011}, {"member": "Ru(0001)", "note": "Its cell has 45 Å², with an electrode strained by up to 3%.", "r²SCAN+rVV10": 0.005}]}, {"quantity": "the built-in voltage, as the top's electron barrier less the bottom's at no displacement field, in V", "methods_and_checks": ["Each is a shorted, periodic stack at 0 K, relaxed in r²SCAN+rVV10 in VASP from one domain, with interfaces that the learned potential PET-MAD proposed. The other methods are single points on that structure. The electrodes are strained onto the film, by amounts and in cells that can differ between members. An alloy is one ordered arrangement. A stack with an electrode of pure Fe, Co or Ni has collinear spin, and any other has no spin, even if it's magnetic. A barrier is the distance from the Fermi level to the film's band edge, extrapolated to its outermost cations along the straight line of the electrostatic potential at its middle's atoms, whose slope is the field. In a polar (001) fluorite that line is fitted with a tail from each face, which falls to 31% a plane, so its field is the one that the middle would have without the faces' distortions. The four built-in voltages that we checked against measurements were a mean of 1.3 V (about 190%) off, and two had the wrong sign. Faces of nearly the same energy can have very different barriers, and the search can miss a lower one. Between HfO₂, Hf₀.₅Zr₀.₅O₂ and ZrO₂ on one electrode, beyond the usual shift between those films, 30% of the barriers differed by over 0.25 eV (14% of their mean), and the worst by 2.5 eV, which can reverse the change on switching. So such a difference may come from the face that was found, and not from the film or electrode."], "members": [{"member": "Ir(111)", "note": "Its cell has 45 Å², with an electrode strained by up to 2%.", "r²SCAN+rVV10": -0.19, "PBEsol": -0.17, "LDA": -0.17, "RPBE": -0.16, "TASK": -0.23}, {"member": "Pt(111)", "note": "Its cell has 45 Å², with an electrode strained by up to 3%. It has doubts on a distorted electrode.", "r²SCAN+rVV10": -0.23, "PBEsol": -0.21, "LDA": -0.21, "RPBE": -0.21, "TASK": -0.29}, {"member": "Rh(111)", "note": "Its cell has 45 Å², with an electrode strained by up to 3%.", "r²SCAN+rVV10": -0.23, "PBEsol": -0.21, "LDA": -0.21, "RPBE": -0.21, "TASK": -0.26}, {"member": "Ru(0001)", "note": "Its cell has 45 Å², with an electrode strained by up to 3%.", "r²SCAN+rVV10": -0.27, "PBEsol": -0.24, "LDA": -0.24, "RPBE": -0.24, "TASK": -0.29}], "agreement": {"margin": 0.05, "all methods": {"on_each_member's_sign": {"agree": 4, "disagree": 0}, "on_each_pair's_order": {"agree": 1, "disagree": 0, "too_close_to_tell": 5}}, "PBEsol against r²SCAN+rVV10": {"on_each_member's_sign": {"agree": 4, "disagree": 0}, "on_each_pair's_order": {"agree": 1, "disagree": 0, "too_close_to_tell": 5}, "mean_difference": 0.0225, "mean_absolute_difference_as_percent_of_the_mean_size": 9.8, "mean_absolute_difference_in_changes_between_members_as_percent_of_their_mean_size": null}, "LDA against r²SCAN+rVV10": {"on_each_member's_sign": {"agree": 4, "disagree": 0}, "on_each_pair's_order": {"agree": 1, "disagree": 0, "too_close_to_tell": 5}, "mean_difference": 0.0225, "mean_absolute_difference_as_percent_of_the_mean_size": 9.8, "mean_absolute_difference_in_changes_between_members_as_percent_of_their_mean_size": null}, "RPBE against r²SCAN+rVV10": {"on_each_member's_sign": {"agree": 4, "disagree": 0}, "on_each_pair's_order": {"agree": 1, "disagree": 0, "too_close_to_tell": 5}, "mean_difference": 0.025, "mean_absolute_difference_as_percent_of_the_mean_size": 10.9, "mean_absolute_difference_in_changes_between_members_as_percent_of_their_mean_size": null}, "TASK against r²SCAN+rVV10": {"on_each_member's_sign": {"agree": 4, "disagree": 0}, "on_each_pair's_order": {"agree": 1, "disagree": 0, "too_close_to_tell": 5}, "mean_difference": -0.0375, "mean_absolute_difference_as_percent_of_the_mean_size": 16.3, "mean_absolute_difference_in_changes_between_members_as_percent_of_their_mean_size": null}}}, {"quantity": "the energy polarised upwards less downwards, in J/m²", "methods_and_checks": ["Each is a shorted, periodic stack at 0 K, relaxed in r²SCAN+rVV10 in VASP from one domain, with interfaces that the learned potential PET-MAD proposed. The other methods are single points on that structure. The electrodes are strained onto the film, by amounts and in cells that can differ between members. An alloy is one ordered arrangement. A stack with an electrode of pure Fe, Co or Ni has collinear spin, and any other has no spin, even if it's magnetic. These energies have no measured values to be checked against. Faces of nearly the same energy can have very different barriers, and the search can miss a lower one. Between HfO₂, Hf₀.₅Zr₀.₅O₂ and ZrO₂ on one electrode, beyond the usual shift between those films, 30% of the barriers differed by over 0.25 eV (14% of their mean), and the worst by 2.5 eV, which can reverse the change on switching. So such a difference may come from the face that was found, and not from the film or electrode."], "members": [{"member": "Ir(111)", "note": "Its cell has 45 Å², with an electrode strained by up to 2%.", "r²SCAN+rVV10": 0.03, "PBEsol": 0.03, "LDA": 0.06, "RPBE": -0.07}, {"member": "Pt(111)", "note": "Its cell has 45 Å², with an electrode strained by up to 3%. It has doubts on a distorted electrode.", "r²SCAN+rVV10": 0.01, "PBEsol": 0.06, "LDA": 0.11, "RPBE": -0.17}, {"member": "Rh(111)", "note": "Its cell has 45 Å², with an electrode strained by up to 3%.", "r²SCAN+rVV10": -0.05, "PBEsol": -0.03, "LDA": 0.01, "RPBE": -0.12}, {"member": "Ru(0001)", "note": "Its cell has 45 Å², with an electrode strained by up to 3%.", "r²SCAN+rVV10": -0.15, "PBEsol": -0.14, "LDA": -0.13, "RPBE": -0.19}], "agreement": {"margin": 0.03, "all methods": {"on_each_member's_sign": {"agree": 1, "disagree": 2, "too_close_to_tell": 1}, "on_each_pair's_order": {"agree": 3, "disagree": 2, "too_close_to_tell": 1}}, "PBEsol against r²SCAN+rVV10": {"on_each_member's_sign": {"agree": 1, "disagree": 0, "too_close_to_tell": 3}, "on_each_pair's_order": {"agree": 5, "disagree": 0, "too_close_to_tell": 1}, "mean_difference": 0.02, "mean_absolute_difference_as_percent_of_the_mean_size": 33.3, "mean_absolute_difference_in_changes_between_members_as_percent_of_their_mean_size": 26.7}, "LDA against r²SCAN+rVV10": {"on_each_member's_sign": {"agree": 1, "disagree": 0, "too_close_to_tell": 3}, "on_each_pair's_order": {"agree": 5, "disagree": 0, "too_close_to_tell": 1}, "mean_difference": 0.0525, "mean_absolute_difference_as_percent_of_the_mean_size": 87.5, "mean_absolute_difference_in_changes_between_members_as_percent_of_their_mean_size": 45.0}, "RPBE against r²SCAN+rVV10": {"on_each_member's_sign": {"agree": 2, "disagree": 0, "too_close_to_tell": 2}, "on_each_pair's_order": {"agree": 3, "disagree": 1, "too_close_to_tell": 2}, "mean_difference": -0.0975, "mean_absolute_difference_as_percent_of_the_mean_size": 162.5, "mean_absolute_difference_in_changes_between_members_as_percent_of_their_mean_size": 75.0}}}, {"quantity": "the energy of the change, with the film polarised upwards, in eV for each atom or OH added, removed or replaced, against the gases' molecules", "methods_and_checks": ["Each is a shorted, periodic stack at 0 K, relaxed in r²SCAN+rVV10 in VASP from one domain, with interfaces that the learned potential PET-MAD proposed. The other methods are single points on that structure. The electrodes are strained onto the film, by amounts and in cells that can differ between members. An alloy is one ordered arrangement. A stack with an electrode of pure Fe, Co or Ni has collinear spin, and any other has no spin, even if it's magnetic. These energies have no measured values to be checked against. Faces of nearly the same energy can have very different barriers, and the search can miss a lower one. Between HfO₂, Hf₀.₅Zr₀.₅O₂ and ZrO₂ on one electrode, beyond the usual shift between those films, 30% of the barriers differed by over 0.25 eV (14% of their mean), and the worst by 2.5 eV, which can reverse the change on switching. So such a difference may come from the face that was found, and not from the film or electrode."], "members": [{"member": "Ir(111)", "note": "Its cell has 45 Å², with an electrode strained by up to 2%.", "r²SCAN+rVV10": 3.21, "PBEsol": 2.92, "LDA": 3.37, "RPBE": 2.42}, {"member": "Pt(111)", "note": "Its cell has 45 Å², with an electrode strained by up to 3%. It has doubts on a distorted electrode.", "r²SCAN+rVV10": 2.72, "PBEsol": 2.43, "LDA": 2.87, "RPBE": 1.97}, {"member": "Rh(111)", "note": "Its cell has 45 Å², with an electrode strained by up to 3%.", "r²SCAN+rVV10": 3.41, "PBEsol": 3.08, "LDA": 3.51, "RPBE": 2.64}, {"member": "Ru(0001)", "note": "Its cell has 45 Å², with an electrode strained by up to 3%.", "r²SCAN+rVV10": 3.86, "PBEsol": 3.51, "LDA": 3.95, "RPBE": 3.05}], "agreement": {"margin": 0.05, "all methods": {"on_each_member's_sign": {"agree": 4, "disagree": 0}, "on_each_pair's_order": {"agree": 6, "disagree": 0}}, "PBEsol against r²SCAN+rVV10": {"on_each_member's_sign": {"agree": 4, "disagree": 0}, "on_each_pair's_order": {"agree": 6, "disagree": 0}, "mean_difference": -0.315, "mean_absolute_difference_as_percent_of_the_mean_size": 9.5, "mean_absolute_difference_in_changes_between_members_as_percent_of_their_mean_size": 6.1}, "LDA against r²SCAN+rVV10": {"on_each_member's_sign": {"agree": 4, "disagree": 0}, "on_each_pair's_order": {"agree": 6, "disagree": 0}, "mean_difference": 0.125, "mean_absolute_difference_as_percent_of_the_mean_size": 3.8, "mean_absolute_difference_in_changes_between_members_as_percent_of_their_mean_size": 7.2}, "RPBE against r²SCAN+rVV10": {"on_each_member's_sign": {"agree": 4, "disagree": 0}, "on_each_pair's_order": {"agree": 6, "disagree": 0}, "mean_difference": -0.78, "mean_absolute_difference_as_percent_of_the_mean_size": 23.6, "mean_absolute_difference_in_changes_between_members_as_percent_of_their_mean_size": 5.5}}}, {"quantity": "the energy of the change, with the film polarised downwards, in eV for each atom or OH added, removed or replaced, against the gases' molecules", "methods_and_checks": ["Each is a shorted, periodic stack at 0 K, relaxed in r²SCAN+rVV10 in VASP from one domain, with interfaces that the learned potential PET-MAD proposed. The other methods are single points on that structure. The electrodes are strained onto the film, by amounts and in cells that can differ between members. An alloy is one ordered arrangement. A stack with an electrode of pure Fe, Co or Ni has collinear spin, and any other has no spin, even if it's magnetic. These energies have no measured values to be checked against. Faces of nearly the same energy can have very different barriers, and the search can miss a lower one. Between HfO₂, Hf₀.₅Zr₀.₅O₂ and ZrO₂ on one electrode, beyond the usual shift between those films, 30% of the barriers differed by over 0.25 eV (14% of their mean), and the worst by 2.5 eV, which can reverse the change on switching. So such a difference may come from the face that was found, and not from the film or electrode."], "members": [{"member": "Ir(111)", "note": "Its cell has 45 Å², with an electrode strained by up to 2%.", "r²SCAN+rVV10": 3.16, "PBEsol": 2.88, "LDA": 3.29, "RPBE": 2.51}, {"member": "Pt(111)", "note": "Its cell has 45 Å², with an electrode strained by up to 3%. It has doubts on a distorted electrode.", "r²SCAN+rVV10": 2.71, "PBEsol": 2.35, "LDA": 2.71, "RPBE": 2.21}, {"member": "Rh(111)", "note": "Its cell has 45 Å², with an electrode strained by up to 3%.", "r²SCAN+rVV10": 3.49, "PBEsol": 3.12, "LDA": 3.5, "RPBE": 2.81}, {"member": "Ru(0001)", "note": "Its cell has 45 Å², with an electrode strained by up to 3%.", "r²SCAN+rVV10": 4.06, "PBEsol": 3.71, "LDA": 4.13, "RPBE": 3.31}], "agreement": {"margin": 0.05, "all methods": {"on_each_member's_sign": {"agree": 4, "disagree": 0}, "on_each_pair's_order": {"agree": 6, "disagree": 0}}, "PBEsol against r²SCAN+rVV10": {"on_each_member's_sign": {"agree": 4, "disagree": 0}, "on_each_pair's_order": {"agree": 6, "disagree": 0}, "mean_difference": -0.34, "mean_absolute_difference_as_percent_of_the_mean_size": 10.1, "mean_absolute_difference_in_changes_between_members_as_percent_of_their_mean_size": 6.4}, "LDA against r²SCAN+rVV10": {"on_each_member's_sign": {"agree": 4, "disagree": 0}, "on_each_pair's_order": {"agree": 6, "disagree": 0}, "mean_difference": 0.0525, "mean_absolute_difference_as_percent_of_the_mean_size": 1.6, "mean_absolute_difference_in_changes_between_members_as_percent_of_their_mean_size": 10.3}, "RPBE against r²SCAN+rVV10": {"on_each_member's_sign": {"agree": 4, "disagree": 0}, "on_each_pair's_order": {"agree": 6, "disagree": 0}, "mean_difference": -0.645, "mean_absolute_difference_as_percent_of_the_mean_size": 19.2, "mean_absolute_difference_in_changes_between_members_as_percent_of_their_mean_size": 17.8}}}]}